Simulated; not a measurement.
{"formula": "GaAlO3", "space_group": "Pna2_1", "property": "surface energy and band edges", "of": {"face": "(0 1 0)", "termination": "half a plane of O, with half a plane of O at 0.17 Å, Al at 0.40 Å, Ga2AlO3 at 1.46 Å, O at 1.63 Å, O at 2.84 Å, Ga2AlO3 at 3.01 Å, Al at 4.07 Å and 2 O at 4.28 Å beneath it as cut"}, "method": {"name": "r²SCAN on a slab, with HSE06 for the band edges that are marked so", "program": "dft", "known_error": "In our tests on ten faces, ionisation energies were on average 0.4 eV off in HSE06 and 0.8 in r²SCAN, and up to 1.1 and 1.7 too low (MgO), and seven faces' affinities 0.3 and 0.4 eV off on average, and up to 0.9 and 1.2; the surface energy is untested."}, "notes": ["The band edges are the crystal's own, and leave out the face's states in the gap.", "The cut isn't flat, but goes round some atoms.", "The cut breaks 13.4 Al–O (1.97 to 2.37 Å) and 8.9 Ga–O (1.88 to 2.01 Å) bonds per nm², for the two new faces together.", "The slab is bare and stoichiometric. A learned potential (PET-OMat) chose its cut and starting positions, from which r²SCAN relaxed it, with its middle held. A reconstruction may have been missed.", "The remaining notes are on the crystal's structure and ground state.", "The gap in r²SCAN is typically 20 to 30% too narrow, by our tests."], "structure": {"cell": {"a": 4.94, "b": 8.513, "c": 9.063}, "sites": [["Ga", "4a", 0.1811, 0.1495, 0], ["Ga", "4a", 0.1848, 0.8421, 0.1862], ["Al", "4a", 0.1787, 0.4659, 0.2016], ["Al", "4a", 0.1888, 0.1576, 0.4093], ["O", "4a", 0.0175, 0.6793, 0.0592], ["O", "4a", 0.0301, 0.3359, 0.0597], ["O", "4a", 0.0372, 0.0126, 0.5605], ["O", "4a", 0.1491, 0.8308, 0.8223], ["O", "4a", 0.1511, 0.5073, 0.7909], ["O", "4a", 0.1685, 0.155, 0.7954]], "relaxed_in": "r²SCAN", "starting_structure": "a calculated one from the Materials Project", "slab": {"atoms": 120, "thickness_A": 25.5, "surface_cell": {"a": 4.94, "b": 9.06, "gamma": 90.0}}}, "values": {"surface_energy_J_per_m2": 1.68, "ionisation_energy_eV": 8.15, "electron_affinity_eV": 3.98, "ionisation_energy_hse06_eV": 8.93, "electron_affinity_hse06_eV": 3.64, "gap_at_face_eV": 2.28, "filled_surface_states_above_valence_top_eV": 0.93, "empty_surface_states_below_conduction_bottom_eV": 0.96, "tensile_surface_stress_averaged_over_directions_N_per_m": 1.7, "outer_atoms_move_out_from_slab_middle_A": {"O": 0.12}}, "ground_state": {"method": "r²SCAN", "program": "dft", "energy_above_hull_meV_per_atom": 30, "magnetic_order": "none"}, "run_times": {"this_property": ["The learned potential PET-OMat, first guess at the structure, which DFT may not use (40 atoms): 12 s on 4 vCPUs (AMD EPYC).", "The learned potential PET-OMat, screening and relaxations of candidate slabs, 5 runs: from 71 s (at most 128 atoms, 1 face) to 5.2 min (at most 128 atoms, 9 faces) on 16 vCPUs, summing to 17 min.", "r²SCAN single point, 14 runs: from 16 s (80 atoms, 6 k-points, cell with vacuum) to 13 min (200 atoms, 42 k-points, cell with vacuum) on 16 vCPUs (AMD EPYC), summing to 30 min.", "r²SCAN single point, 4 runs (40 atoms): from 27 s (45 k-points) to 36 s (36 k-points) on 4 vCPUs (AMD EPYC), summing to 2.1 min.", "r²SCAN relaxation in a fixed cell, 6 runs (cell with vacuum): from 36 s (80 atoms, 8 k-points, 6 steps) to 2.3 min (200 atoms, 4 k-points, 9 steps) on 16 vCPUs (AMD EPYC), summing to 7.6 min.", "r²SCAN single point with band energies, 3 runs (cell with vacuum): from 2.0 min (120 atoms, 15 k-points, bands at 18 k-points) to 5.0 min (200 atoms, 9 k-points, bands at 14 k-points) on 16 vCPUs (AMD EPYC), summing to 12 min.", "r²SCAN single point with band energies, 2 runs (40 atoms, bands at 1 k-point): 23 s (16 k-points) and 33 s (45 k-points) on 4 vCPUs (AMD EPYC).", "HSE06 single point with band energies (40 atoms, 16 k-points, bands at 1 k-point): 34 s on 16 vCPUs (AMD EPYC).", "HSE06 single point, 2 runs (cell with vacuum): 83 s (80 atoms, 6 k-points) and 2.4 min (120 atoms, 4 k-points) on 16 vCPUs (AMD EPYC).", "Together these used 19 vCPU-hours.", "These runs were for 5 cuts of its faces together."]}}